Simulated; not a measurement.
{"material": "amorphous Si₃₉Se₅₀Te₁₁", "family": "selector and phase-change alloys", "design": {"base": "Se", "second": "Si", "second_percent": 39, "third": "Te", "third_percent": 11, "fourth": null, "fourth_percent": 0}, "nominal_atomic_percent": {"Se": 50.0, "Si": 39.0, "Te": 11.0}, "method": "One cell of this glass, which learned potentials quenched from the melt and DFT then relaxed. One cell's values scatter about the glass's. The melts were cooled under a load, which was chosen to bring six trial glasses near their measured densities. So fast a quench leaves more disorder than a real glass has, and the composition may really crystallise or unmix. VASP then calculated the cells in r²SCAN+rVV10 at one k-point, without spin. A cell counts as relaxed if no force is over 0.15 eV/Å. A learned potential proposes how the ions follow a strain or a field, and directions in which it slides are pinned. That can leave one cell's modulus a fifth too high. The moduli are Voigt's averages, an upper bound. Neighbours are counted within 0.4 Å of the sum of their covalent radii but not across four-membered rings, and their means are over the atoms. The mean bond length averages each kind of bond's median. The formation energy is from the elements' crystals and molecules, whose runs had their own cutoff and k-meshes, with no correction. The electrons' responses are plain r²SCAN's. The spectrum is of independent electrons on a finer mesh, with the empty bands raised by HSE06's shift. Tauc's line is fitted where α is 100,000 to 400,000 per cm. The index is at 1550 nm, from that spectrum alone. The index leaves out the defects' absorption, below the Tauc gap or under 0.25 eV in r²SCAN. A nearly gapless cell's index can be a fifth from the others'.", "check_against_measurements": {"summary": "Against measurements on chalcogenide films and glasses, this method's mean error, and its root-mean-square error in a change, were: density 3% low and 4% (32 cases, and 1 with no value); Young's modulus 14% low and 20% (32 cases); index 7% high and 11% (18 cases); dielectric constant κ 4% high and 24% (8 cases, and 2 with no value); Tauc gap 22% low and 29% (27 cases). Over amorphous materials of all sorts, they were 1% high and 2% for 50 bond lengths, and 1% high and 13% for 53 coordination numbers. Between like materials the Tauc gap did no better than predicting no change. There were too few cases to judge dielectric constant κ. No formation energy or thermal conductivity was compared.", "properties": {"density": {"bar": "met", "least_change_taken_as_resolved": "10%"}, "Young's modulus": {"bar": "missed, with an error in a change of 20%, against a bar of 13% and 44% for predicting no change", "least_change_taken_as_resolved": "22%"}, "refractive index": {"bar": "missed, with an error in a change of 11%, against a bar of 3.5% and 22% for predicting no change", "least_change_taken_as_resolved": "13%"}, "mean bond length": {"bar": "missed, with an error in a change of 2.7% among films, against a bar of 2% and 22% for predicting no change", "least_change_taken_as_resolved": "4%"}, "mean coordination number": {"bar": "missed, with an error in a change of 13% (15% among films), against a bar of 10% and 69% for predicting no change", "least_change_taken_as_resolved": "17%"}}, "failed": {"Tauc gap, between like materials": "an error in a change of 29%, against a bar of 9% and 24% for predicting no change"}}, "atoms_in_the_cell": {"Se": 50, "Si": 39, "Te": 11}, "density_g_per_cm3": 3.487, "youngs_modulus_gpa": 22.563, "mean_coordination": 2.78, "mean_bond_length_angstrom": 2.339, "formation_energy_ev_per_atom": -0.276, "static_dielectric_constant": 7.238, "refractive_index": 2.387, "tauc_gap_ev": 1.973, "bulk_modulus_gpa": 14.779, "shear_modulus_gpa": 9.058, "electronic_dielectric_constant": 5.542, "hse06_gap_between_levels_at_gamma_ev": 0.906, "failures": [], "structure_from_the_learned_potential": {"cubic_cell_side_angstrom": 14.56, "positions_angstrom": {"Se": [[3.475, 9.178, 12.113], [11.556, 8.786, 12.241], [7.251, 4.996, 3.136], [8.557, 13.825, 13.704], [7.299, 10.274, 8.756], [13.724, 7.179, 9.049], [5.564, 5.466, 6.551], [4.95, 0.401, 14.338], [5.479, 11.987, 5.52], [8.985, 4.32, 6.595], [7.475, 0.698, 4.025], [4.491, 9.424, 0.985], [2.161, 12.156, 14.349], [6.891, 0.93, 10.966], [13.764, 9.034, 2.866], [4.646, 8.05, 4.093], [11.136, 1.043, 11.331], [7.457, 11.484, 2.035], [2.702, 11.152, 8.358], [8.13, 9.925, 13.283], [3.641, 14.484, 7.372], [10.603, 10.613, 4.068], [1.518, 8.032, 6.468], [9.424, 7.106, 9.383], [13.873, 10.937, 6.067], [10.626, 1.292, 6.05], [10.496, 12.231, 11.374], [7.174, 1.332, 7.51], [11.006, 2.589, 0.134], [10.337, 0.049, 2.322], [14.257, 5.699, 3.068], [1.885, 5.666, 12.018], [13.615, 12.626, 2.651], [2.621, 2.961, 5.298], [8.561, 3.708, 11.438], [0.401, 14.376, 5.798], [3.628, 14.54, 3.469], [0.819, 8.664, 14.264], [10.833, 11.286, 0.508], [13.591, 3.435, 6.058], [0.897, 2.157, 8.612], [3.19, 0.81, 11.052], [11.311, 9.98, 8.449], [4.603, 3.257, 9.043], [13.097, 14.018, 14.064], [8.661, 12.698, 6.562], [11.094, 3.743, 3.409], [12.449, 13.435, 8.635], [8.187, 8.167, 5.158], [11.876, 4.007, 9.241]], "Si": [[10.803, 6.884, 11.25], [2.741, 9.944, 14.154], [4.401, 12.734, 14.26], [10.596, 12.435, 5.445], [5.675, 8.921, 7.698], [12.173, 11.59, 9.964], [13.326, 3.733, 3.803], [4.969, 2.32, 11.147], [0.504, 8.662, 10.2], [9.169, 9.342, 9.569], [11.317, 14.429, 4.442], [6.443, 14.168, 12.763], [10.838, 3.286, 11.156], [12.056, 11.839, 7.095], [12.512, 7.167, 3.472], [12.751, 5.698, 10.511], [5.179, 11.552, 1.586], [6.09, 7.566, 5.818], [4.15, 12.29, 3.659], [8.595, 11.741, 0.075], [14.26, 4.963, 12.198], [10.312, 5.219, 5.002], [13.592, 0.126, 4.016], [1.544, 7.935, 12.191], [11.761, 13.244, 1.21], [4.262, 10.529, 6.798], [8.876, 6.488, 3.758], [12.359, 1.472, 13.216], [2.21, 8.903, 8.525], [3.09, 9.222, 5.289], [8.538, 0.348, 6.019], [11.31, 4.34, 13.289], [7.022, 4.245, 5.322], [4.011, 1.143, 5.456], [9.762, 10.109, 11.712], [3.098, 1.565, 8.919], [0.813, 2.048, 6.342], [12.848, 10.73, 4.04], [6.258, 1.989, 5.492]], "Te": [[2.051, 10.898, 3.717], [14.318, 1.898, 2.385], [13.061, 5.884, 14.199], [11.924, 6.935, 5.895], [5.325, 12.064, 12.033], [0.045, 2.466, 12.54], [5.212, 3.93, 12.9], [4.239, 7.512, 9.194], [9.157, 5.726, 12.949], [10.417, 7.405, 1.965], [14.418, 11.051, 10.908]]}}, "structure_relaxed_by_dft": {"cubic_cell_side_angstrom": 14.534, "positions_angstrom": {"Se": [[3.453, 9.119, 12.18], [11.571, 8.799, 12.083], [7.252, 5.055, 3.242], [8.532, 13.791, 13.726], [7.282, 10.365, 8.737], [13.624, 7.278, 9.147], [5.7, 5.481, 6.761], [4.896, 0.381, 14.335], [5.498, 11.888, 5.554], [9.06, 4.29, 6.647], [7.483, 0.779, 3.995], [4.481, 9.346, 1.075], [2.169, 12.1, 14.406], [6.977, 1.029, 11.145], [13.822, 8.974, 2.913], [4.586, 7.903, 4.234], [11.091, 1.081, 11.129], [7.469, 11.38, 2.052], [2.671, 11.172, 8.407], [8.144, 9.897, 13.24], [3.68, 14.402, 7.305], [10.627, 10.528, 4.092], [1.449, 8.045, 6.574], [9.27, 7.111, 9.401], [13.903, 11.01, 6.008], [10.655, 1.271, 6.005], [10.46, 12.293, 11.327], [7.197, 1.266, 7.518], [10.814, 2.585, 14.482], [10.339, 0.09, 2.296], [14.251, 5.646, 3.013], [1.819, 5.652, 12.136], [13.605, 12.57, 2.54], [2.668, 2.945, 5.256], [8.672, 3.83, 10.145], [0.467, 14.298, 5.7], [3.708, 14.487, 3.455], [0.776, 8.658, 14.325], [10.823, 11.25, 0.537], [13.586, 3.366, 5.99], [0.93, 2.067, 8.532], [3.205, 0.662, 10.96], [11.349, 10.036, 8.428], [4.641, 3.167, 9.035], [12.99, 14.024, 13.925], [8.635, 12.648, 6.416], [11.051, 3.749, 3.372], [12.553, 13.443, 8.602], [8.173, 8.235, 5.215], [12.199, 4.026, 9.146]], "Si": [[10.606, 6.828, 11.332], [2.73, 9.88, 14.22], [4.408, 12.681, 14.305], [10.621, 12.408, 5.398], [5.684, 8.972, 7.784], [12.167, 11.631, 9.965], [13.288, 3.699, 3.741], [4.949, 2.255, 11.186], [0.462, 8.693, 10.294], [9.132, 9.343, 9.561], [11.333, 14.39, 4.387], [6.42, 14.141, 12.776], [10.665, 3.336, 10.761], [12.069, 11.863, 7.077], [12.529, 7.135, 3.507], [12.655, 5.716, 10.568], [5.201, 11.476, 1.619], [6.112, 7.57, 5.939], [4.201, 12.24, 3.681], [8.594, 11.696, 0.072], [14.141, 4.985, 12.251], [10.319, 5.2, 5.016], [13.612, 0.059, 3.938], [1.491, 7.913, 12.258], [11.731, 13.247, 1.136], [4.216, 10.507, 6.84], [8.896, 6.547, 3.833], [12.222, 1.516, 13.052], [2.169, 8.93, 8.62], [3.055, 9.163, 5.369], [8.546, 0.349, 5.97], [10.949, 4.368, 13.021], [7.078, 4.259, 5.418], [4.055, 1.134, 5.437], [9.793, 10.142, 11.673], [3.128, 1.489, 8.874], [0.848, 1.999, 6.26], [12.865, 10.7, 4.008], [6.283, 2.006, 5.529]], "Te": [[2.089, 10.852, 3.763], [14.242, 1.866, 2.287], [12.78, 5.816, 14.151], [11.998, 6.821, 5.95], [5.321, 12.003, 12.077], [14.525, 2.485, 12.53], [4.955, 3.825, 12.966], [4.241, 7.541, 9.246], [9.014, 5.961, 13.115], [10.436, 7.406, 2.023], [14.371, 11.076, 11.021]]}}, "run_times": ["melt and quench on a learned NEP in LAMMPS, and an anneal on PET-MAD-S 1.6, 6 runs (100 atoms): 926 to 1,283 s each on 4 vCPUs (AMD EPYC).", "r²SCAN+rVV10 relaxation in VASP, 6 runs (100 atoms): 409 to 8,945 s each on 16 vCPUs (AMD EPYC, Intel Xeon).", "r²SCAN response to a field in VASP, 4 runs (100 atoms): 1,078 to 2,800 s each on 16 vCPUs (AMD EPYC, Intel Xeon).", "r²SCAN+rVV10 force constants in VASP, 4 runs (100 atoms): 448 to 676 s each on 16 vCPUs (AMD EPYC, Intel Xeon).", "r²SCAN+rVV10 elastic constants in VASP, 6 runs (100 atoms): 820 to 2,094 s each on 16 vCPUs (AMD EPYC, Intel Xeon).", "HSE06 levels in VASP, 4 runs (100 atoms): 137 to 233 s each on 16 vCPUs (AMD EPYC, Intel Xeon).", "r²SCAN optical spectrum in VASP, 4 runs (100 atoms): 402 to 779 s each on 16 vCPUs (AMD EPYC, Intel Xeon)."]}